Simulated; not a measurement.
{"formula": "VPd3", "space_group": "I4/mmm", "property": "surface energy and work function", "of": {"face": "(1 1 2)", "termination": "VPd3, with VPd3 at 2.24 Å beneath it as cut"}, "method": {"name": "r²SCAN on a slab", "program": "dft", "known_error": "In our r²SCAN tests on four faces of Fe and Ni, work functions were 0.25 to 1.0 eV too low, and Fe's mean surface energy matched measurement; other magnets' are untested."}, "notes": ["The slab was started in the crystal's magnetic order, and no other was tried at the face.", "The surface stress is rough: in our test on one face of a metal, it went from 0.8 to 1.9 N/m with the mesh and the thickness.", "The moments are sizes, for each element's outermost atoms, however deep those lie. Each is within a sphere whose radius is about 0.4 of its atom's shortest bond, so a change in that bond at the face changes the value by that alone.", "The cut breaks 23.1 Pd–Pd (2.72 to 2.74 Å) and 23.1 V–Pd (2.72 to 2.74 Å) bonds per nm², for the two new faces together.", "The slab is bare and stoichiometric. A learned potential (PET-OMat) chose its cut and starting positions, from which r²SCAN relaxed it. A reconstruction may have been missed, and no other thickness was tried.", "The remaining notes are on the crystal's structure and ground state.", "r²SCAN can give a metal moments that are too large, or that the real one lacks, and can choose the wrong order."], "structure": {"cell": {"a": 3.849, "c": 7.826}, "sites": [["V", "2a", 0, 0, 0], ["Pd", "2b", 0, 0, 0.5], ["Pd", "4d", 0, 0.5, 0.25]], "relaxed_in": "r²SCAN", "starting_structure": "a measured one from the Crystallography Open Database", "slab": {"atoms": 24, "thickness_A": 13.4, "surface_cell": {"a": 4.77, "b": 5.44, "gamma": 90.0}}}, "values": {"surface_energy_J_per_m2": 1.69, "work_function_eV": 4.73, "tensile_surface_stress_averaged_over_directions_N_per_m": 1.3, "outer_atoms_move_out_from_slab_middle_A": {"Pd": 0.02, "V": -0.15}, "moment_within_spheres_of_topmost_atoms_μB": {"V": 2.04}, "their_moment_within_spheres_in_the_crystal_μB": {"V": 1.61}}, "ground_state": {"method": "r²SCAN", "program": "dft", "energy_above_hull_meV_per_atom": 0, "magnetic_order": "antiferromagnetic"}, "run_times": {"this_property": ["The learned potential PET-OMat, screening and relaxations of candidate slabs, 3 runs (at most 96 atoms): from 23 s (1 face) to 2.0 min (13 faces) on 16 vCPUs (Intel Xeon), summing to 2.9 min.", "r²SCAN relaxation in a fixed cell, 4 runs (spin-polarised, cell with vacuum): from 8.6 min (24 atoms, 56 k-points, 4 steps) to 41 min (24 atoms, 49 k-points, 4 steps) on 16 vCPUs (AMD EPYC), summing to 89 min.", "r²SCAN relaxation in a fixed cell (24 atoms, 40 k-points, spin-polarised, cell with vacuum, 4 steps): 47 min on 32 vCPUs (AMD EPYC).", "r²SCAN single point, 7 runs (spin-polarised): from 1.7 min (8 atoms, 1,824 k-points) to 30 min (24 atoms, 96 k-points, cell with vacuum) on 16 vCPUs (AMD EPYC), summing to 52 min.", "r²SCAN single point, 2 runs (spin-polarised, cell with vacuum): 23 min (24 atoms, 100 k-points) and 35 min (48 atoms, 48 k-points) on 32 vCPUs (Intel Xeon).", "r²SCAN relaxation in a fixed cell, with its SCF unconverged, 2 runs (24 atoms, spin-polarised, cell with vacuum): 13 min (49 k-points) and 20 min (40 k-points) on 16 vCPUs (AMD EPYC).", "r²SCAN single point, with its SCF unconverged (24 atoms, 100 k-points, spin-polarised, cell with vacuum): 14 min on 16 vCPUs (AMD EPYC).", "r²SCAN single point, with its SCF unconverged (48 atoms, 48 k-points, spin-polarised, cell with vacuum): 17 min on 32 vCPUs (AMD EPYC).", "r²SCAN single point, out of memory (48 atoms, 48 k-points, spin-polarised, cell with vacuum): 2 s on 32 vCPUs (Intel Xeon).", "Together these used 115 vCPU-hours.", "These runs were for 5 cuts of its faces together."]}}